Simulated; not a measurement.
{"material": "amorphous Ge₃₁Se₄₆S₂₃", "family": "infrared chalcogenide glasses", "design": {"base": "Se", "second": "Ge", "second_percent": 31, "third": "S", "third_percent": 23, "fourth": null, "fourth_percent": 0}, "nominal_atomic_percent": {"Ge": 31.0, "S": 23.0, "Se": 46.0}, "method": "One cell of this glass, which learned potentials quenched from the melt and DFT then relaxed. One cell's values scatter about the glass's. The melts were cooled under a load, which was chosen to bring six trial glasses near their measured densities. So fast a quench leaves more disorder than a real glass has, and the composition may really crystallise or unmix. VASP then calculated the cells in r²SCAN+rVV10 at one k-point, without spin. A cell counts as relaxed if no force is over 0.15 eV/Å. A learned potential proposes how the ions follow a strain or a field, and directions in which it slides are pinned. That can leave one cell's modulus a fifth too high. The moduli are Voigt's averages, an upper bound. Neighbours are counted within 0.4 Å of the sum of their covalent radii but not across four-membered rings, and their means are over the atoms. The mean bond length averages each kind of bond's median. The formation energy is from the elements' crystals and molecules, whose runs had their own cutoff and k-meshes, with no correction. The electrons' responses are plain r²SCAN's. The spectrum is of independent electrons on a finer mesh, with the empty bands raised by HSE06's shift. Tauc's line is fitted where α is 100,000 to 400,000 per cm. The index is at 1550 nm, from that spectrum alone. The index leaves out the defects' absorption, below the Tauc gap or under 0.25 eV in r²SCAN. A nearly gapless cell's index can be a fifth from the others'.", "check_against_measurements": {"summary": "Against measurements on chalcogenide films and glasses, this method's mean error, and its root-mean-square error in a change, were: density 3% low and 4% (32 cases, and 1 with no value); Young's modulus 14% low and 20% (32 cases); index 7% high and 11% (18 cases); dielectric constant κ 4% high and 24% (8 cases, and 2 with no value); Tauc gap 22% low and 29% (27 cases). Over amorphous materials of all sorts, they were 1% high and 2% for 50 bond lengths, and 1% high and 13% for 53 coordination numbers. Between like materials the Tauc gap did no better than predicting no change. There were too few cases to judge dielectric constant κ. No formation energy or thermal conductivity was compared.", "properties": {"density": {"bar": "met", "least_change_taken_as_resolved": "10%"}, "Young's modulus": {"bar": "missed, with an error in a change of 20%, against a bar of 13% and 44% for predicting no change", "least_change_taken_as_resolved": "22%"}, "refractive index": {"bar": "missed, with an error in a change of 11%, against a bar of 3.5% and 22% for predicting no change", "least_change_taken_as_resolved": "13%"}, "mean bond length": {"bar": "missed, with an error in a change of 2.7% among films, against a bar of 2% and 22% for predicting no change", "least_change_taken_as_resolved": "4%"}, "mean coordination number": {"bar": "missed, with an error in a change of 13% (15% among films), against a bar of 10% and 69% for predicting no change", "least_change_taken_as_resolved": "17%"}}, "failed": {"Tauc gap, between like materials": "an error in a change of 29%, against a bar of 9% and 24% for predicting no change"}}, "atoms_in_the_cell": {"Ge": 31, "S": 23, "Se": 46}, "density_g_per_cm3": 3.605, "youngs_modulus_gpa": 13.052, "mean_coordination": 2.62, "mean_bond_length_angstrom": 2.327, "formation_energy_ev_per_atom": -0.214, "bulk_modulus_gpa": 9.126, "shear_modulus_gpa": 5.173, "failures": [], "structure_from_the_learned_potential": {"cubic_cell_side_angstrom": 14.38, "positions_angstrom": {"Ge": [[10.544, 7.292, 2.59], [8.764, 1.82, 2.249], [13.697, 2.401, 10.404], [13.289, 1.576, 13.435], [13.739, 2.429, 6.976], [0.917, 0.046, 1.853], [3.049, 5.935, 0.713], [12.09, 10.668, 7.283], [9.42, 9.546, 11.982], [8.021, 4.006, 6.997], [7.325, 2.027, 13.221], [13.084, 9.526, 3.883], [10.955, 8.204, 9.572], [4.85, 4.108, 13.561], [4.549, 3.595, 7.461], [2.288, 1.95, 8.639], [10.67, 1.932, 8.502], [0.695, 11.426, 1.31], [1.292, 8.724, 13.2], [3.414, 9.74, 7.4], [10.136, 0.085, 14.025], [0.671, 9.125, 6.65], [12.262, 7.358, 12.249], [13.99, 2.982, 3.466], [8.022, 9.105, 0.716], [6.459, 10.36, 3.451], [3.447, 9.815, 10.764], [6.096, 9.782, 12.056], [9.366, 13.189, 7.814], [7.742, 11.923, 5.718], [6.474, 2.964, 4.721]], "S": [[5.145, 5.255, 1.091], [1.641, 8.516, 11.017], [5.239, 8.521, 10.435], [11.826, 1.195, 10.26], [13.613, 3.821, 8.726], [9.38, 13.446, 5.596], [3.24, 11.214, 9.072], [8.885, 0.649, 8.968], [10.292, 2.81, 3.583], [5.136, 1.904, 13.699], [9.058, 7.714, 10.712], [6.98, 10.962, 1.362], [8.242, 0.057, 12.821], [0.974, 0.927, 7.143], [9.961, 9.677, 14.13], [11.453, 9.342, 2.387], [13.526, 3.522, 12.294], [7.328, 1.95, 6.541], [13.916, 10.058, 8.365], [8.298, 7.569, 2.267], [11.211, 2.03, 14.042], [7.575, 11.866, 7.946], [2.194, 7.887, 7.724]], "Se": [[4.235, 3.589, 5.106], [13.968, 7.209, 13.852], [6.255, 5.084, 8.183], [11.72, 1.284, 6.493], [11.246, 5.651, 0.945], [11.757, 9.763, 11.309], [0.539, 10.957, 13.357], [4.542, 1.362, 8.318], [8.403, 9.896, 4.707], [9.971, 4.229, 8.323], [12.107, 1.528, 3.168], [10.984, 6.251, 4.527], [7.89, 11.23, 11.441], [10.412, 6.184, 13.226], [9.492, 13.965, 1.852], [6.443, 5.025, 12.022], [12.522, 11.509, 5.108], [2.488, 4.307, 8.36], [5.327, 7.493, 5.358], [14.21, 4.839, 1.955], [7.374, 3.084, 11.118], [8.438, 3.371, 0.445], [11.409, 12.413, 8.735], [4.793, 8.671, 3.376], [5.741, 12.35, 4.542], [13.422, 13.802, 12.384], [1.334, 1.356, 3.762], [11.4, 12.742, 13.021], [6.739, 8.014, 13.465], [0.748, 9.488, 2.635], [14.094, 4.193, 5.478], [6.566, 1.37, 3.024], [12.632, 6.605, 10.029], [2.156, 10.722, 5.674], [2.573, 4.637, 13.175], [1.916, 5.55, 2.773], [0.94, 1.738, 0.206], [10.488, 8.855, 7.393], [8.021, 4.789, 4.717], [2.617, 12.793, 1.673], [13.582, 7.746, 5.35], [5.66, 9.11, 6.98], [13.394, 13.003, 1.904], [1.42, 1.319, 10.738], [4.215, 11.101, 12.619], [3.174, 8.285, 0.182]]}}, "structure_relaxed_by_dft": {"cubic_cell_side_angstrom": 14.502, "positions_angstrom": {"Ge": [[10.716, 7.25, 2.624], [8.802, 1.842, 2.299], [13.868, 2.51, 10.438], [13.155, 1.706, 13.442], [13.91, 2.48, 7.008], [0.67, 0.066, 1.849], [3.043, 6.088, 0.878], [12.274, 10.653, 7.324], [9.589, 9.597, 12.107], [8.12, 3.94, 7.117], [7.197, 2.331, 13.421], [13.221, 9.511, 3.926], [11.168, 8.273, 9.718], [4.564, 4.172, 13.683], [4.607, 3.706, 7.504], [2.335, 2.097, 8.723], [10.849, 1.873, 8.536], [0.623, 11.516, 1.376], [1.334, 8.816, 13.381], [3.522, 9.738, 7.494], [10.007, 0.275, 13.963], [0.77, 9.124, 6.664], [12.436, 7.439, 12.439], [14.038, 3.122, 3.443], [8.161, 9.018, 0.672], [6.668, 10.272, 3.456], [3.526, 9.861, 10.883], [6.212, 9.731, 12.176], [9.584, 13.23, 7.798], [7.963, 11.907, 5.705], [6.564, 2.891, 4.838]], "S": [[5.154, 5.33, 1.026], [1.7, 8.591, 11.19], [5.307, 8.547, 10.52], [12.108, 1.151, 10.237], [13.759, 3.908, 8.733], [9.543, 13.503, 5.577], [3.288, 11.234, 9.162], [9.106, 0.539, 9.003], [10.328, 2.806, 3.665], [5.039, 1.996, 13.868], [9.275, 7.735, 10.868], [7.089, 10.861, 1.339], [8.096, 0.392, 12.798], [1.006, 0.969, 7.29], [10.09, 9.706, 14.263], [11.737, 9.234, 2.285], [13.521, 3.646, 12.301], [7.379, 1.888, 6.696], [14.142, 10.114, 8.373], [8.469, 7.508, 2.259], [11.079, 2.225, 13.998], [7.827, 11.857, 7.944], [2.274, 7.903, 7.822]], "Se": [[4.334, 3.598, 5.144], [14.139, 7.278, 14.047], [6.36, 5.18, 8.186], [11.865, 1.389, 6.464], [11.439, 5.629, 0.957], [11.905, 9.893, 11.409], [0.52, 11.024, 13.537], [4.601, 1.504, 8.438], [8.634, 9.863, 4.709], [9.995, 4.126, 8.567], [12.183, 1.652, 3.077], [11.125, 6.287, 4.604], [7.986, 11.235, 11.591], [10.588, 6.218, 13.373], [9.524, 14.156, 1.686], [5.413, 4.927, 11.619], [12.558, 11.475, 5.122], [2.509, 4.438, 8.307], [5.551, 7.514, 5.489], [14.352, 5.114, 2.1], [7.467, 3.755, 11.534], [8.368, 3.491, 0.624], [11.643, 12.48, 8.695], [4.972, 8.614, 3.474], [5.946, 12.275, 4.528], [13.344, 13.941, 12.735], [1.199, 1.419, 3.701], [11.125, 13.198, 12.586], [6.898, 7.917, 13.513], [0.799, 9.608, 2.745], [14.267, 4.237, 5.5], [6.673, 1.264, 3.169], [12.864, 6.7, 10.209], [2.332, 10.66, 5.682], [2.277, 4.756, 13.571], [1.95, 5.743, 2.971], [0.618, 1.797, 0.216], [10.651, 8.86, 7.525], [8.143, 4.69, 4.81], [2.455, 13.019, 1.641], [13.71, 7.755, 5.427], [5.793, 9.167, 7.105], [13.36, 13.011, 1.948], [1.503, 1.556, 10.859], [4.356, 11.104, 12.742], [3.213, 8.413, 0.267]]}}, "run_times": ["melt and quench on a learned NEP in LAMMPS, and an anneal on PET-MAD-S 1.6, 6 runs (100 atoms): 775 to 872 s each on 4 vCPUs (AMD EPYC).", "r²SCAN+rVV10 relaxation in VASP, 6 runs (100 atoms): 396 to 4,113 s each on 16 vCPUs (AMD EPYC, Intel Xeon).", "r²SCAN response to a field in VASP, 4 runs (100 atoms): 1,094 to 3,091 s each on 16 vCPUs (AMD EPYC, Intel Xeon).", "r²SCAN+rVV10 force constants in VASP, 3 runs (100 atoms): 518 to 1,166 s each on 16 vCPUs (AMD EPYC, Intel Xeon).", "r²SCAN+rVV10 elastic constants in VASP, 5 runs (100 atoms): 1,101 to 2,342 s each on 16 vCPUs (AMD EPYC, Intel Xeon).", "HSE06 levels in VASP, 4 runs (100 atoms): 143 to 276 s each on 16 vCPUs (AMD EPYC, Intel Xeon).", "r²SCAN optical spectrum in VASP, 4 runs (100 atoms): 447 to 674 s each on 16 vCPUs (AMD EPYC).", "r²SCAN+rVV10 force constants in VASP, with no result: 335 s on 16 vCPUs (AMD EPYC).", "r²SCAN+rVV10 elastic constants in VASP, with no result: 337 s on 16 vCPUs (AMD EPYC)."]}